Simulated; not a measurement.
{"formula": "C18H14FN3O2S2", "space_group": "P-1", "property": "relaxed structure and formation energy", "method": {"name": "r²SCAN+rVV10", "program": "dft", "known_error": "On molecular and organic crystals with hydrogen in our tests, none with a Hubbard U, it put 14 formation energies 0.1 eV per atom below their measured enthalpies, and made volumes 5% too small, on average. Its competing phases and elements may have used any of our builds. Put on one zero, their energies agreed within 0.13 meV per atom in nine of ten, but about one magnetic run in fifty ended in another state."}, "notes": ["The hull is built from a list of measured and predicted phases of these elements, in the same method. Most of those were relaxed by a learned potential and then loosely by DFT, which in a few left the potential's cell as it was.", "The formation energy leaves out zero-point energy, which matters with so much hydrogen.", "The cohesive energy is relative to free atoms, and not to free molecules.", "An organic compound can lie far above the hull and still keep, since its bonds change only over high barriers.", "The groups are judged by their atoms' distances, and leave out bonds to metals.", "A label such as C1 counts that element's sites, in the structure's order.", "The formation energy is relative to graphite, H₂ molecules, O₂ molecules, N₂ molecules, orthorhombic S₈ and F₂ molecules.", "Our list of phases has no other structure of this formula, so none was compared.", "In a crystal of molecules, the gap in r²SCAN+rVV10 was typically 35 to 45% narrower than by G₀W₀ in our tests."], "structure": {"cell": {"a": 6.354, "b": 8.448, "c": 16.503, "alpha": 75.74, "beta": 81.62, "gamma": 70.24}, "sites": [["C", "2i", -0.0059, 0.2428, 0.2453], ["C", "2i", 0.0331, 0.0069, 0.6497], ["C", "2i", 0.0223, 0.1509, 0.9149], ["C", "2i", 0.0533, 0.0485, 0.8576], ["C", "2i", 0.1307, 0.6269, 0.8257], ["C", "2i", 0.1457, 0.7895, 0.4667], ["C", "2i", 0.1976, 0.2043, 0.9282], ["C", "2i", 0.234, 0.5335, 0.5815], ["C", "2i", 0.2584, -0.0009, 0.8115], ["C", "2i", 0.2851, 0.6798, 0.5344], ["C", "2i", 0.3082, 0.8712, 0.7563], ["C", "2i", 0.3368, 0.3362, 0.011], ["C", "2i", 0.3684, 0.4221, 0.6442], ["C", "2i", 0.4012, 0.1604, 0.8807], ["C", "2i", 0.3898, 0.3978, 0.3864], ["C", "2i", 0.4286, 0.0591, 0.8226], ["C", "2i", 0.4446, 0.5419, 0.3417], ["C", "2i", 0.4739, 0.7129, 0.5514], ["H", "2i", 0.0393, 0.65, 0.8853], ["H", "2i", 0.0839, 0.9942, 0.1504], ["H", "2i", 0.0941, 0.5029, 0.5665], ["H", "2i", 0.1351, 0.812, 0.048], ["H", "2i", 0.1414, 0.4989, 0.8192], ["H", "2i", 0.2438, 0.3736, 0.3724], ["H", "2i", 0.269, 0.4085, 0.0601], ["H", "2i", 0.3326, 0.3064, 0.6791], ["H", "2i", 0.4396, 0.8872, 0.7078], ["H", "2i", 0.4086, 0.4146, 0.9588], ["H", "2i", 0.4139, 0.9743, 0.2147], ["H", "2i", 0.4664, 0.2166, 0.0355], ["H", "2i", 0.4634, 0.794, 0.1128], ["H", "2i", 0.4804, 0.1764, 0.4853], ["O", "2i", 0.1531, 0.3012, 0.987], ["O", "2i", 0.1704, 0.2407, 0.2673], ["N", "2i", 0.0372, 0.2329, 0.5489], ["N", "2i", 0.1116, 0.8771, 0.7179], ["N", "2i", 0.1403, 0.1171, 0.6153], ["S", "2i", 0.208, 0.9629, 0.3973], ["S", "2i", 0.4068, 0.6479, 0.8167], ["F", "2i", 0.3069, 0.6544, 0.2836]], "relaxed_in": "r²SCAN+rVV10", "before_relaxation": {"source": "a measured one from the Crystallography Open Database", "space_group": "P-1", "cell": {"a": 6.455, "b": 8.92, "c": 16.483, "alpha": 75.78, "beta": 82.44, "gamma": 71.11}, "sites": [["C", "2i", 0.0063, 0.2245, 0.2508], ["C", "2i", 0.0283, 0.0173, 0.6468], ["C", "2i", 0.0296, 0.165, 0.9044], ["C", "2i", 0.0576, 0.0645, 0.8501], ["C", "2i", 0.1093, 0.6511, 0.8217], ["C", "2i", 0.1418, 0.7842, 0.4677], ["C", "2i", 0.2029, 0.208, 0.9208], ["C", "2i", 0.2262, 0.5372, 0.5799], ["C", "2i", 0.2531, 0.0029, 0.8111], ["C", "2i", 0.2762, 0.6774, 0.5357], ["C", "2i", 0.2949, 0.881, 0.7578], ["C", "2i", 0.3435, 0.3381, 0.0019], ["C", "2i", 0.3542, 0.431, 0.6425], ["C", "2i", 0.4002, 0.1496, 0.8816], ["C", "2i", 0.4092, 0.3991, 0.3819], ["C", "2i", 0.4241, 0.0498, 0.8267], ["C", "2i", 0.4632, 0.536, 0.3404], ["C", "2i", 0.4628, 0.7058, 0.5547], ["H", "2i", 0.0293, 0.6696, 0.8742], ["H", "2i", 0.063, 0.9621, 0.1602], ["H", "2i", 0.1044, 0.5156, 0.5668], ["H", "2i", 0.1079, 0.7959, 0.0697], ["H", "2i", 0.1203, 0.5427, 0.8165], ["H", "2i", 0.2886, 0.3777, 0.3676], ["H", "2i", 0.2929, 0.4079, 0.041], ["H", "2i", 0.3189, 0.339, 0.6728], ["H", "2i", 0.411, 0.8958, 0.7148], ["H", "2i", 0.4161, 0.3895, 0.9538], ["H", "2i", 0.4396, 0.9869, 0.2006], ["H", "2i", 0.4443, 0.2374, 0.0281], ["H", "2i", 0.4795, 0.8231, 0.1084], ["H", "2i", 0.4991, 0.2034, 0.4757], ["O", "2i", 0.1609, 0.3074, 0.9763], ["O", "2i", 0.1785, 0.2181, 0.2766], ["N", "2i", 0.045, 0.2315, 0.5486], ["N", "2i", 0.0991, 0.8919, 0.7168], ["N", "2i", 0.1428, 0.1179, 0.6161], ["S", "2i", 0.2085, 0.9484, 0.401], ["S", "2i", 0.3768, 0.6721, 0.8188], ["F", "2i", 0.3319, 0.6415, 0.2798]]}}, "values": {"formation_energy_eV_per_atom": -0.107, "energy_above_hull_meV_per_atom": 284, "cohesive_energy_eV_per_atom": 5.07, "band_gap_eV": 2.78, "gap_is_direct": false, "least_direct_gap_eV": 2.84, "density_g_per_cm3": 1.6, "volume_Å3_per_atom": 10.08, "magnetic_order": "none", "covalent_groups_of_non_metals_per_formula_unit": {"C18H14FN3O2S2": 1}, "dimensions_of_bonding": 0, "is_polar": false, "nearest_neighbours_Å": {"C–H": 1.08, "C–O": 1.22, "C–N": 1.31, "C–F": 1.35, "C–C": 1.38, "C–S": 1.73}, "neighbours": {"C1": "1 O at 1.22 Å, 1 N at 1.37 Å and 1 C at 1.50 Å", "C2": "2 N at 1.31 and 1.38 Å (121° apart) and 1 S at 1.73 Å", "C3, C4, C8, C13, C14, C15, C16 and C18": "1 H at 1.08 to 1.09 Å and 2 C at 1.38 to 1.40 Å (C–C–C 118 to 121°)", "C5": "2 H at 1.09 Å (109° apart), 1 C at 1.50 Å and 1 S at 1.80 Å (C–C–S 107°)", "C6": "1 N at 1.31 Å, 1 C at 1.45 Å (N–C–C 123°) and 1 S at 1.75 Å", "C7": "1 O at 1.36 Å and 2 C at 1.40 Å", "C9 and C10": "3 C at 1.39 to 1.50 Å", "C11": "1 H at 1.09 Å, 1 N at 1.46 Å, 1 C at 1.50 Å (N–C–C 114°) and 1 S at 1.84 Å", "C12": "3 H at 1.09 Å and 1 O at 1.43 Å", "C17": "1 F at 1.35 Å and 2 C at 1.38 Å", "H1, H2, H3, H4, H5, H6, H7, H8, H9, H10, H11, H12, H13 and H14": "1 C at 1.08 to 1.09 Å", "O1": "2 C at 1.36 and 1.43 Å (117° apart)", "O2": "1 C at 1.22 Å", "N1 and N3": "1 C at 1.31 Å and 1 N at 1.35 Å (C–N–N 112 to 114°)", "N2": "3 C (1 at 1.37, 1 at 1.38 and 1 at 1.46 Å)", "S1 and S2": "2 C at 1.73 to 1.84 Å (86 to 92° apart)", "F": "1 C at 1.35 Å"}, "lowest_mixture_of_other_formulas": [{"formula": "C", "share_of_atoms": 0.442}, {"formula": "NH4F", "space_group": "P-43m", "share_of_atoms": 0.15, "formation_energy_eV_per_atom": -0.962, "structure_is_from": "our own calculations"}, {"formula": "(NH4)2CO3·H2O", "space_group": "Pnma", "share_of_atoms": 0.142, "formation_energy_eV_per_atom": -0.855, "structure_is_from": "OQMD"}, {"formula": "(NH4)2S5", "space_group": "P2_1/c", "share_of_atoms": 0.125, "formation_energy_eV_per_atom": -0.3, "structure_is_from": "the Materials Project"}, {"formula": "(NH4)2S", "space_group": "Fm-3m", "share_of_atoms": 0.092, "formation_energy_eV_per_atom": -0.377, "structure_is_from": "OQMD"}, {"formula": "H2O", "space_group": "R-3", "share_of_atoms": 0.05, "formation_energy_eV_per_atom": -1.067, "structure_is_from": "the Materials Project"}], "energy_above_that_mixture_meV_per_atom": 284}, "measured": ["Measured at 298 K: a = 6.455 Å, b = 8.920 Å, c = 16.483 Å, α = 75.78°, β = 82.44° and γ = 71.11° (Yin et al., Acta Crystallographica E, 2008; COD 2218597). The relaxed volume is 7.2% smaller. In the measured cell, the relaxed fractional coordinates put every atom but H within 0.25 Å of its measured place, and every H within 0.40 Å. A measured place of H is often rough, above all where it was found with X-rays, which hardly see H and put it too near the atom that it is bonded to. One C atom's 2 nearest C in the measured crystal lie at a mean of 1.36 Å, and in the relaxed one the same atoms lie at a mean of 1.40 Å. Either the calculation or the measurement may be at fault, since published coordinates are often much less sure than the cell."], "notes_on_the_results": {"notes": ["DFT reaches this structure both by itself and after a learned potential has taken the relaxation's first steps. No distortion of lower symmetry was looked for, except any that an order of spins or orbitals brings, so the crystal may be unstable against one.", "Its volume ends 7% smaller than in the measured structure from which it began. The calculation leaves out thermal and zero-point expansion.", "The strongest bonds, judged by their lengths, form separate C₁₈H₁₄O₂N₃S₂F groups, and the shortest contact between those is H–H at 2.19 Å. Between atoms other than H it is C–O at 3.12 Å.", "The NH₄F in the mixture lies 11 meV per atom below a measured form, which is in space group P6_3mc (COD 2107259).", "No moments survive from a start with parallel spins.", "The band gap is indirect, from Γ to the zone-boundary point k = (0, 0.5, 0.5). The least direct gap lies at Γ. Here k is in the reciprocal axes of the conventional cell."]}, "run_times": {"relaxation_and_ground_state": ["The learned potential PET-MAD, first guess at the structure, which DFT may not use (80 atoms): 58 s on 4 vCPUs (AMD EPYC).", "r²SCAN+rVV10 single point, 2 runs (80 atoms, 16 k-points, spin-polarised): 31 to 53 s each on 16 vCPUs (Intel Xeon).", "r²SCAN+rVV10 relaxation, 5 runs (80 atoms): from 20 s (12 k-points, 2 steps) to 90 s (16 k-points, 15 steps) on 16 vCPUs, summing to 3.7 min.", "r²SCAN+rVV10 single point with band energies, 3 runs (80 atoms, 16 k-points): from 39 s (bands at 58 k-points) to 44 s (bands at 30 k-points) on 16 vCPUs (Intel Xeon), summing to 2.0 min.", "Together these used 2.0 vCPU-hours."]}}